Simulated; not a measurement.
{"formula": "Rb2CaCd2O4", "space_group": "C2/m", "property": "relaxed structure and formation energy", "method": {"name": "r²SCAN", "program": "dft", "known_error": "On oxides and halides in our tests, it missed measured formation enthalpies by 0.07 eV per atom and volumes by 1% on average. Its competing phases and elements may have used any of our builds. Put on one zero, their energies agreed within 0.13 meV per atom in nine of ten, but about one magnetic run in fifty ended in another state."}, "notes": ["A learned potential took the relaxation's first steps, and DFT finished it. No distortion of lower symmetry was looked for, except any that an order of spins or orbitals brings, so the crystal may be unstable against one.", "The hull is built from a list of measured and predicted phases of these elements, in the same method. Most of those were relaxed by a learned potential and then loosely by DFT, which in a few left the potential's cell as it was.", "A label such as O1 counts that element's sites, in the structure's order.", "The formation energy is relative to bcc Rb, fcc Ca, hcp Cd and O₂ molecules.", "Our list of phases has no other structure of this formula, so none was compared.", "The gap of an oxide of Zn, Cd, In or tetravalent Sn in r²SCAN is often half the real one."], "values": {"formation_energy_eV_per_atom": -1.665, "energy_above_hull_meV_per_atom": 29, "cohesive_energy_eV_per_atom": 3.56, "band_gap_eV": 1.65, "gap_is_direct": false, "least_direct_gap_eV": 1.68, "density_g_per_cm3": 4.9, "volume_Å3_per_atom": 18.82, "magnetic_order": "none", "dimensions_of_bonding": 3, "is_polar": false, "nearest_neighbours_Å": {"Cd–O": 2.08, "Ca–O": 2.44, "Rb–O": 2.76}, "neighbours": {"Rb": "5 O (1 at 2.76, 2 at 2.87 and 2 at 2.93 Å)", "Ca": "6 O (4 at 2.44 and 2 at 2.47 Å) [CaO₆ octahedron, angles 82 to 98°]", "Cd": "4 O (1 at 2.08, 1 at 2.16 and 2 at 2.32 Å) [CdO₄, with angles of 93, 99, 105 and 159°]", "O1": "3 Cd (1 at 2.16 and 2 at 2.32 Å), 1 Ca at 2.47 Å and 2 Rb at 2.87 Å", "O2": "1 Cd at 2.08 Å, 2 Ca at 2.44 Å and 3 Rb (1 at 2.76 and 2 at 2.93 Å)"}, "shortest_distances_of_other_pairs_Å": {"Cd–Cd": 3.07, "Ca–Cd": 3.21, "Rb–Cd": 3.6, "Rb–Rb": 3.61, "Ca–Ca": 3.68, "Rb–Ca": 3.82}, "lowest_mixture_of_other_formulas": [{"formula": "Rb2Cd2O3", "space_group": "P2_1/c", "share_of_atoms": 0.389, "formation_energy_eV_per_atom": -1.256, "structure_is_from": "the Materials Project"}, {"formula": "Ca2CdO3", "space_group": "Immm", "share_of_atoms": 0.333, "formation_energy_eV_per_atom": -2.579, "structure_is_from": "Alexandria"}, {"formula": "Rb2CdO2", "space_group": "Pbcn", "share_of_atoms": 0.278, "formation_energy_eV_per_atom": -1.246, "structure_is_from": "the Materials Project"}], "energy_above_that_mixture_meV_per_atom": 29}, "structure": {"cell": {"a": 13.093, "b": 3.683, "c": 9.131, "beta": 129.7}, "sites": [["Rb", "4i", 0.1753, 0, 0.7829], ["Ca", "2a", 0, 0, 0], ["Cd", "4i", 0.3706, 0, 0.6312], ["O", "4i", 0.2161, 0, 0.3262], ["O", "4i", 0.4389, 0, 0.1056]], "relaxed_in": "r²SCAN", "before_relaxation": {"source": "a calculated one from the Alexandria database", "space_group": "C2/m", "cell": {"a": 13.241, "b": 3.753, "c": 9.214, "beta": 129.46}, "sites": [["Rb", "4i", 0.1752, 0, 0.7832], ["Ca", "2a", 0, 0, 0], ["Cd", "4i", 0.3693, 0, 0.6324], ["O", "4i", 0.2171, 0, 0.3247], ["O", "4i", 0.4387, 0, 0.1053]]}}, "notes_on_the_results": {"notes": ["Through its 6 O, Ca shares edges with 2 Ca and 4 Cd, and corners with 2 Cd. Through its 4 O, Cd shares edges with 2 Ca and 2 Cd, and corners with 1 Ca and 2 Cd (Cd–O–Cd 105°). That count leaves out Rb.", "No moments survive from a start with parallel spins.", "The band gap is indirect, from a point near k = (0.33, 0, 0.25) to Γ. The least direct gap lies at Γ. Here k is in the reciprocal axes of the conventional cell."]}, "run_times": {"relaxation_and_ground_state": ["The learned potential PET-MAD, first guess at the structure, which DFT may not use (9 atoms): 10 s on 4 vCPUs (AMD EPYC).", "r²SCAN single point, 2 runs (9 atoms): 16 s (60 k-points, spin-polarised) and 21 s (240 k-points) on 4 vCPUs (Intel Xeon).", "r²SCAN relaxation (9 atoms, 60 k-points, 5 steps): 15 s on 4 vCPUs (Intel Xeon).", "r²SCAN single point with band energies, 2 runs (9 atoms, 60 k-points): 11 s (bands at 15 k-points) and 20 s (bands at 97 k-points) on 4 vCPUs (Intel Xeon).", "Together these used 6.2 vCPU-minutes."]}}